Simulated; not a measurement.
{"formula": "In2ZrS3", "space_group": "P2_1/m", "property": "electric field gradients and quadrupole couplings", "method": {"name": "r²SCAN+rVV10", "program": "dft", "known_error": "In our tests on 74 crystals, 83 quadrupole couplings of various elements lay typically 10% from the measured ones, and within 25% four times in five, though small ones can be far off."}, "notes": ["The gradients are for atoms at rest. Vzz is the tensor's principal value of largest size. A coupling is the size of eQVzz/h, for the isotope's tabulated quadrupole moment Q (Stone, IAEA, INDC(NDS)-0833, 2021). A site's number counts its element's sites in the structure's order.", "Spin–orbit coupling is left out, which can move the gradients at and beside In. In our tests it moved some heavy elements' by next to nothing, and Bi's in Bi₂Se₃ by over half."], "caution": "Some of these results are doubtful; see the notes after them.", "values": {"sites": {"In1": {"Vzz_1e21_V_per_m2": -6.7, "asymmetry": 0.54, "Vzz_axis": "at 42° to its shortest bond (to S)", "isotope": "115In", "quadrupole_coupling_size_MHz": 125, "highest_NQR_line_MHz": 20.3}, "In2": {"Vzz_1e21_V_per_m2": -7.99, "asymmetry": 0.25, "Vzz_axis": "at 14° to its shortest bond (to S)", "isotope": "115In", "quadrupole_coupling_size_MHz": 149, "highest_NQR_line_MHz": 24.7}, "Zr": {"Vzz_1e21_V_per_m2": 0.52, "asymmetry": 0.8, "isotope": "91Zr", "quadrupole_coupling_size_MHz": 2.21, "highest_NQR_line_MHz": 0.604}, "S1": {"Vzz_1e21_V_per_m2": -5.28, "asymmetry": 0.71, "isotope": "33S", "quadrupole_coupling_size_MHz": 8.85, "highest_NQR_line_MHz": 4.78}, "S2": {"Vzz_1e21_V_per_m2": 2.06, "asymmetry": 0.41, "isotope": "33S", "quadrupole_coupling_size_MHz": 3.46, "highest_NQR_line_MHz": 1.78}, "S3": {"Vzz_1e21_V_per_m2": 2.33, "asymmetry": 0.48, "isotope": "33S", "quadrupole_coupling_size_MHz": 3.9, "highest_NQR_line_MHz": 2.02}}}, "structure": {"cell": {"a": 8.875, "b": 3.709, "c": 9.068, "beta": 99.95}, "sites": [["In", "2e", -0.0043, 0.25, 0.1807], ["In", "2e", 0.751, 0.25, 0.5501], ["Zr", "2e", 0.4094, 0.25, 0.8257], ["S", "2e", 0.1516, 0.25, 0.6613], ["S", "2e", 0.4959, 0.25, 0.3281], ["S", "2e", 0.6767, 0.25, 0.0057]], "relaxed_in": "r²SCAN+rVV10", "starting_structure": "a guess, made by putting other elements into another crystal's structure, and relaxing or resizing it with learned potentials"}, "ground_state": {"method": "r²SCAN+rVV10", "program": "dft", "energy_above_hull_meV_per_atom": 32, "magnetic_order": "none"}, "notes_on_the_results": {"notes": ["By Löwdin's projections, In1's p orbital along the axis of Vzz holds 0.44 electrons, and the two across it 0.38 each on average; In2's p orbital along the axis of Vzz holds 0.46 electrons, and the two across it 0.37 each on average. These counts move charge from anions to cations, so they compare only between sites with like neighbours, and to about 0.03 electron. In our tests an imbalance of under 0.2 electron followed the gradient poorly.", "Where the asymmetry is near 1, Vzz's sign and axis say little.", "The remaining notes are on the crystal's structure and ground state.", "The crystal's relaxation moved far from the starting structure.", "In r²SCAN+rVV10, a gap as narrow as this crystal's is often half the real one, or less."]}, "run_times": {"this_property": ["r²SCAN+rVV10 single point with electric field gradients (12 atoms, 150 k-points): 9 s on 16 vCPUs (AMD EPYC).", "r²SCAN+rVV10 single point (12 atoms, 150 k-points): 11 s on 16 vCPUs (AMD EPYC).", "Together these used 5.3 vCPU-minutes."]}}